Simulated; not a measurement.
{"formula": "CaInF6", "space_group": "Fm-3m", "property": "phonon spectrum", "method": {"name": "harmonic phonons by finite displacements in r²SCAN", "program": "Our DFT code for the forces and phonopy 4.13 for the interpolation, with our own scripts for the force constants and sums", "known_error": "In our tests of r²SCAN, 11 of 136 crystals with a measured structure had an imaginary mode, and in 7 crystals whose lowest mode was at 20i to 73i cm⁻¹, VASP's lay within 9 cm⁻¹ of it."}, "notes": ["The force constants are from frozen waves at 3 distinct wavevectors, on a superlattice that is at least 12 Å across. The softest waves were calculated again with more k-points.", "The electrons are smeared by 0.15 eV, which weakens any anomaly that comes from the Fermi surface.", "The zone's boundary is listed only where a wave doubles the cell.", "r²SCAN can invent an imaginary mode in a magnetic metal: in our test it gave a stable ferromagnet (hcp Co) a large one, in two programs.", "The k-points can move a metal's low modes far: in our tests a denser mesh raised one by half in one metal, and made a large imaginary one real in another.", "The spectrum is that of this magnetic state, and weak moments that the real metal lacks could hide an instability.", "The dispersion's lines are in the reciprocal axes of the conventional cell, and run from Γ up to the wave that doubles the primitive cell. A point with * is interpolated, which is least sure for the lowest branches, and can make a real mode imaginary.", "A negative frequency is an imaginary one.", "The remaining notes are on the crystal's structure and ground state.", "r²SCAN can give a metal moments that are too large, or that the real one lacks, and can choose the wrong order."], "caution": "Some of these results are doubtful; see the notes after them.", "values": {"has_imaginary_modes": null, "highest_frequency_cm-1": 540, "optical_frequencies_at_gamma_cm-1": [23, 23, 23, 89, 89, 89, 129, 129, 129, 166, 166, 166, 198, 198, 198, 409, 409, 482, 482, 482, 540], "frequencies_at_zone_boundary_cm-1": {"X": [-10, 24, 28, 28, 52, 68, 68, 76, 76, 112, 115, 115, 132, 132, 170, 201, 201, 205, 402, 423, 479, 481, 481, 514], "L": [40, 52, 52, 60, 72, 72, 94, 94, 110, 115, 115, 135, 144, 144, 152, 166, 166, 193, 416, 416, 474, 474, 493, 516]}, "dispersion_cm-1": {"(ζ, 0, 0)": {"ζ = 0": [0, 0, 0, 23, 23, 23, 89, 89, 89, 129, 129, 129, 166, 166, 166, 198, 198, 198, 409, 409, 482, 482, 482, 540], "ζ = 1/4*": [10, 10, 24, 27, 27, 61, 82, 89, 89, 127, 127, 127, 161, 161, 166, 188, 198, 198, 408, 413, 481, 482, 482, 537], "ζ = 1/2*": [19, 19, 25, 38, 38, 62, 89, 89, 97, 120, 123, 123, 149, 149, 168, 178, 198, 198, 406, 419, 479, 481, 481, 528], "ζ = 3/4*": [25, 26, 26, 33, 54, 54, 77, 86, 86, 114, 117, 117, 137, 137, 169, 194, 200, 200, 403, 423, 478, 481, 481, 518], "ζ = 1": [-10, 24, 28, 28, 52, 68, 68, 76, 76, 112, 115, 115, 132, 132, 170, 201, 201, 205, 402, 423, 479, 481, 481, 514]}, "(ζ, ζ, 0)": {"ζ = 0": [0, 0, 0, 23, 23, 23, 89, 89, 89, 129, 129, 129, 166, 166, 166, 198, 198, 198, 409, 409, 482, 482, 482, 540], "ζ = 1/4*": [14, 24, 31, 32, 56, 66, 80, 86, 89, 122, 126, 130, 157, 160, 164, 185, 192, 198, 410, 413, 478, 481, 483, 533], "ζ = 1/2*": [21, 30, 46, 49, 64, 77, 88, 88, 104, 111, 119, 127, 146, 147, 156, 167, 185, 200, 413, 416, 474, 481, 486, 519], "ζ = 3/4*": [11, 26, 45, 60, 68, 69, 72, 74, 82, 108, 112, 118, 135, 142, 162, 186, 194, 203, 408, 419, 477, 480, 485, 512], "ζ = 1": [-10, 24, 28, 28, 52, 68, 68, 76, 76, 112, 115, 115, 132, 132, 170, 201, 201, 205, 402, 423, 479, 481, 481, 514]}, "(ζ, ζ, ζ)": {"ζ = 0": [0, 0, 0, 23, 23, 23, 89, 89, 89, 129, 129, 129, 166, 166, 166, 198, 198, 198, 409, 409, 482, 482, 482, 540], "ζ = 1/8*": [24, 26, 26, 29, 29, 37, 86, 88, 88, 127, 127, 130, 163, 163, 164, 194, 194, 197, 410, 410, 481, 481, 483, 537], "ζ = 1/4*": [26, 35, 35, 56, 56, 71, 78, 86, 86, 122, 122, 132, 156, 156, 161, 184, 184, 196, 413, 413, 478, 478, 486, 530], "ζ = 3/8*": [34, 45, 45, 67, 73, 73, 87, 87, 98, 117, 117, 134, 148, 148, 156, 172, 172, 194, 415, 415, 475, 475, 490, 521], "ζ = 1/2": [40, 52, 52, 60, 72, 72, 94, 94, 110, 115, 115, 135, 144, 144, 152, 166, 166, 193, 416, 416, 474, 474, 493, 516]}}, "density_of_states": {"bin_width_cm-1": 40, "percent_of_modes": [10, 18, 18, 15, 13, 1, 0, 0, 0, 0, 8, 7, 8, 1], "percent_imaginary": "<0.1"}, "mean_frequency_cm-1": null, "zero_point_energy_meV_per_atom": null, "vibrational_entropy_J_per_K_mol_atoms": null, "isochoric_heat_capacity_J_per_K_mol_atoms": null}, "structure": {"cell": {"a": 8.626}, "sites": [["Ca", "4a", 0, 0, 0], ["In", "4b", 0.5, 0.5, 0.5], ["F", "24e", 0.26, 0, 0]], "relaxed_in": "r²SCAN", "starting_structure": "a calculated one from the Alexandria database"}, "ground_state": {"method": "r²SCAN", "program": "our DFT code", "energy_above_hull_meV_per_atom": 191, "magnetic_order": "ferromagnetic", "kind_of_order_is_decided_in_this_method": false}, "notes_on_the_results": {"notes": ["It isn't settled whether any mode is imaginary. The lowest calculated mode is 10i cm⁻¹ at X. That mode's stiffness is within the calculation's noise of zero. It has 100% of its kinetic energy on F, and moves the atoms mostly along the wavevector. F moves furthest.", "The sums over the modes don't count as values, since they need every mode to be real, which is in doubt. With every imaginary mode taken as a real one of the same size, the sums over the zone give a mean frequency of 196 cm⁻¹, a zero-point energy of 36.4 meV per atom, and at 298 K an entropy of 37.1 and a heat capacity of 22.4 J/(K·mol of atoms). The lowest gap in the spectrum runs from 205 to 402 cm⁻¹.", "It's calculated as a metal, without LO–TO splitting, so if the real crystal has a gap, the top of each band of modes may be too low.", "The forces are those of its calculated ferromagnetic order at 0 K.", "The remaining notes are on the crystal's structure and ground state.", "The magnetic order is undecided, since the lowest states are too close to rank with confidence.", "The crystal's carriers and moments are those of holes in its anions' p bands. A functional without exact exchange spreads such holes too far, and so can a hybrid on the same symmetric structure. A real crystal would probably trap them, on single anions or in bonds between two, and not be a magnetic metal."]}, "run_times": {"this_property": ["Our DFT code, r²SCAN single point (8 atoms, 8×8×8 k-mesh, spin-polarised): 21 s on 4 vCPUs (Intel Xeon).", "Our DFT code, r²SCAN single point, 19 runs (spin-polarised): from 11 s (8 atoms, 12×12×12 k-mesh) to 5.1 min (16 atoms, 864 k-points) on 16 vCPUs, summing to 34 min.", "phonopy, phonon spectrum and thermal properties from given force constants (8 atoms): 1 s on 4 vCPUs (Intel Xeon).", "phonopy, phonon density of states from given force constants (8 atoms): 1 s on 4 vCPUs (Intel Xeon).", "phonopy, phonon dispersion from given force constants (8 atoms): 1 s on 4 vCPUs (Intel Xeon).", "Together these used 9.2 vCPU-hours."]}}